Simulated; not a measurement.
{"formula": "C16H24Cl2N2O4", "space_group": "P-1", "property": "Bader charges", "method": {"name": "r²SCAN+rVV10, with Bader's analysis of the density", "program": "our DFT code", "known_error": "In our tests on over 100 crystals, our DFT code's and VASP's mean charges of an element differed by 0.01 e in the median, and by about 0.3 e at most, in perchlorates, where our DFT code's match a calculation with all the electrons."}, "notes": ["Sites are numbered by element in the order of the structure's list, and are given only where an element's atoms differ by 0.05 e or more.", "A Bader charge is not an oxidation state: in a salt it's usually smaller, and in an alloy it also counts how the atoms share the space.", "Our own script averages the atoms' charges, and gives any maximum of the density on a bond between two like atoms of a non-metal or metalloid to those atoms."], "caution": "The crystal's structure or ground state is in some doubt; see the notes after the results.", "structure": {"cell": {"a": 5.095, "b": 8.584, "c": 10.194, "alpha": 113.84, "beta": 94.91, "gamma": 95.25}, "sites": [["C", "2i", 0.0266, 0.2919, 0.0702], ["C", "2i", 0.0586, 0.1664, 0.625], ["C", "2i", 0.0822, 0.1848, 0.1555], ["C", "2i", 0.1688, 0.8718, 0.4987], ["C", "2i", 0.2112, 0.0365, 0.6147], ["C", "2i", 0.2132, 0.2994, 0.3096], ["C", "2i", 0.2737, 0.4079, 0.075], ["C", "2i", 0.4658, 0.403, 0.3045], ["H", "2i", 0.0472, 0.7895, 0.0435], ["H", "2i", 0.0781, 0.3869, 0.3691], ["H", "2i", 0.1013, 0.8909, 0.8432], ["H", "2i", 0.1249, 0.6272, 0.8838], ["H", "2i", 0.2165, 0.0931, 0.1015], ["H", "2i", 0.2277, 0.4969, 0.0275], ["H", "2i", 0.2649, 0.2226, 0.3685], ["H", "2i", 0.274, 0.595, 0.2852], ["H", "2i", 0.3973, 0.6822, 0.7544], ["H", "2i", 0.4202, 0.3315, 0.0166], ["H", "2i", 0.4301, 0.5105, 0.5897], ["H", "2i", 0.4255, 0.4122, 0.77], ["O", "2i", 0.0898, 0.3147, 0.7262], ["O", "2i", 0.2991, 0.7534, 0.4885], ["N", "2i", 0.4002, 0.5118, 0.2266], ["Cl", "2i", 0.473, 0.078, 0.7519]], "relaxed_in": "r²SCAN+rVV10", "starting_structure": "a measured one from the Crystallography Open Database"}, "values": {"mean_charges_e": {"C": 0.32, "H": 0.11, "O": -1.22, "N": -1.13, "Cl": -0.29}, "charges_of_unlike_sites_e": {"C1": 0.02, "C2": 0.9, "C3": 0.02, "C4": 0.97, "C5": 0.01, "C6": 0.01, "C7": 0.3, "C8": 0.29, "H1": 0.03, "H2": 0.02, "H3": 0.02, "H4": 0.0, "H5": 0.0, "H6": 0.05, "H7": 0.06, "H8": 0.51, "H9": 0.04, "H10": 0.04, "H11": 0.07, "H12": 0.5}, "mean_basin_volumes_Å3": {"C": 8.0, "H": 5.5, "O": 16.2, "N": 10.1, "Cl": 27.9}}, "ground_state": {"method": "r²SCAN+rVV10", "program": "our DFT code", "energy_above_hull_meV_per_atom": 199, "magnetic_order": "none"}, "notes_on_the_results": {"notes": ["The remaining notes are on the crystal's structure and ground state.", "In our tests on crystals of molecules, so narrow a gap in r²SCAN+rVV10 was typically 25 to 40% narrower than HSE06's, which may itself be too narrow."]}, "run_times": {"this_property": ["Our DFT code, r²SCAN+rVV10 single point with Bader charges (48 atoms, 112 k-points): 23 s on 16 vCPUs (AMD EPYC)."]}}